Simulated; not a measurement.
{"formula": "Mg2HfAu3", "space_group": "P4/mmm", "property": "magnetic ground state among collinear orders", "method": {"name": "r²SCAN", "program": "dft", "known_error": "On metals with no moment on V to Ni or in an f shell in our tests, it told rightly whether a magnet has a net moment or is an antiferromagnet in 4 of 7, gave moments to 7 of 18 that have no magnetic order, and made weak magnets' moments several times too large. Its competing phases and elements may have used any of our builds. Put on one zero, their energies agreed within 0.13 meV per atom in nine of ten, but about one magnetic run in fifty ended in another state."}, "notes": ["The moments are spins alone, and a site's is that within a sphere whose radius is about 0.4 of its atom's shortest bond.", "A label such as Au2 counts that element's sites, in the structure's order.", "The values with spin–orbit coupling rest on a further run, with no atom moved and the spins started along c. All the others leave it out.", "r²SCAN can give a metal moments that are too large, or that the real one lacks, and can choose the wrong order."], "caution": "Some of these results are doubtful; see the notes after them.", "values": {"magnetic_order": "antiferromagnetic", "kind_of_order_is_decided_in_this_method": false, "net_moment_μB_per_formula_unit": 0.0, "site_moments_μB": {"Hf": [0.32, -0.32], "Au2": [0.03, -0.03]}, "with_spin_orbit": {"sizes_of_spin_moments_μB": {"Hf": 0.31}}, "without_it_on_the_same_k_points": {"sizes_of_spin_moments_μB": {"Hf": 0.32}}, "list_of_orders": [{"order": "parallel spins", "energy_meV_per_magnetic_atom": 0}, {"order": "the ground state's order (spins opposed in none of the Hf–Hf pairs at 3.23 Å and all at 10.45 Å)", "energy_meV_per_magnetic_atom": 1.5}, {"order": "spins opposed in 1/4 of the Hf–Hf pairs at 3.23 Å and none at 10.45 Å", "energy_meV_per_magnetic_atom": 11.3}, {"order": "spins opposed in half of the Hf–Hf pairs at 3.23 Å and all at 10.45 Å (0.2 μB on Hf)", "energy_meV_per_magnetic_atom": 28}]}, "structure": {"cell": {"a": 3.226, "c": 10.453}, "sites": [["Mg", "2g", 0, 0, 0.3397], ["Hf", "1a", 0, 0, 0], ["Au", "1d", 0.5, 0.5, 0.5], ["Au", "2h", 0.5, 0.5, 0.1748]], "relaxed_in": "r²SCAN", "starting_structure": "a calculated one from the Alexandria database"}, "ground_state": {"method": "r²SCAN", "program": "dft", "energy_above_hull_meV_per_atom": 35}, "notes_on_the_results": {"notes": ["By their coarse meshes of k-points, the list's energies can be several meV off.", "The magnetic order is undecided, since the lowest states are too close to rank with confidence. One of them has a net moment of 0.6 μB per formula unit, and the values are for another. Spins are parallel out to 10.20 Å, and opposed in all of the Hf–Hf pairs at 10.45 Å and in all at 10.94 Å. The spins form alternating (001) layers, 10.5 Å apart.", "This is the lowest state found from eight collinear starts. The list's distances and energies, per Hf, are from rougher runs with fewer k-points, on the structure relaxed from parallel spins. With the full k-points, and relaxed only where that promised a gain, this state lies 0.3 meV per Hf below parallel spins. Relaxing this order promised next to no gain, so its structure is the one to which the parallel start relaxed. The list leaves out further states, from +28 up."]}}